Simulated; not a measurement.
{"material": "amorphous SiO₂/largely crystalline HfO₂ with an oxide layer of 75% W and 25% Rb", "family": "dipole layers between amorphous silica and largely crystalline hafnia", "design": {"dopant": "W", "codopant": "Rb", "share": 25}, "added_cations_1e14_per_cm2": {"Rb": 1.81, "W": 5.44}, "method": "Learned potentials made this structure. NEP89 quenched the two films, and PET-MAD relaxed them, and then, with every mass set to 25 u, melted the middle of the stack at 5000 K, held it at 3200 K for 4.5 ps, cooled it to 1400 K in 9 ps and then to 100 K, and relaxed it. r²SCAN at 500 eV (PAW, Γ point, dipole correction) then relaxed it for up to 12 steps, towards 0.12 eV/Å. Atoms tagged 0 stayed where the potentials put them, and those tagged 2 moved as one body. The undoped stacks' and crystalline oxides' values were calculated beforehand in the DFT code, with the same PAW files. A threshold shift is the vacuum step of a blank, which is the same stack with a layer of HfO₂, less this stack's.", "check_against_measurements": "This method missed its check: for six elements, differences between mean shifts were 0.32 V off, where 0.25 was allowed and predicting no change gives 0.44. That supports a large change's direction, and not its size. The other quantities are unchecked. No measured shift was compared for Rb. No measured shift was compared for W.", "limits": "There is no silicon channel, gate metal or fixed charge, and the layer was put at the interface by hand. The potentials have no explicit long-range electrostatics. PET-MAD's energies favour large dipoles more than r²SCAN's do, so it probably exaggerates differences between layers. The slab's free faces can set its gap. The melt's height is fixed by an assumed volume for each oxide, which the added thickness mostly repeats.", "note": "This is one small glass. Its step scatters from glass to glass by 0.6 to 1.2 V, depending on the layer, so only the mean of many is a prediction. A state's shares are as the DFT code divides it among the atoms, and another division would give other shares.", "zero_of_the_shifts": "The blank only adds HfO₂ to HfO₂, which should shift nothing, yet its vacuum step lies 0.26 ± 0.05 V from that of the stack with no layer, for an unknown cause. So the zero of these shifts is unsure by about that much, and those from the blank were mostly more negative than the measured ones.", "threshold_shift_of_all_cells_V": {"mean": -0.943, "standard_error": 0.091, "cells": 125, "mean_from_the_stack_with_no_layer": -0.665}, "r2SCAN": {"vacuum_step_hafnia_less_silica_eV": -0.287, "slab_gap_eV": 3.029, "highest_filled_state_shares": {"Si": 0.0, "O": 0.95, "Hf": 0.05, "W": 0.0, "Rb": 0.0}, "lowest_empty_state_shares": {"Si": 0.01, "O": 0.38, "Hf": 0.01, "W": 0.6, "Rb": 0.0}, "threshold_shift_V": -1.491, "largest_force_left_eV_per_angstrom": 0.158, "dopants": {"Rb": {"effective_coordination_number": 6.63, "oxygen_bond_angstrom": 3.008, "share_of_its_oxygens_on_Si": 0.2, "share_of_its_oxygens_on_Hf": 0.47}, "W": {"effective_coordination_number": 4.69, "oxygen_bond_angstrom": 1.854, "share_of_its_oxygens_on_Si": 0.09, "share_of_its_oxygens_on_Hf": 0.52}}, "Si_O_Si_bridges": 47, "oxygens_on_one_Si": 2, "O_O_bonds": 0}, "structure_from_the_learned_potentials": {"cell_angstrom": [10.5, 10.5, 30.0], "elements": "Si O O Si O O O O O O O O O O Si O O O O Si O Si O Si O O O Si O O Si O Si Si O O O O O Si O O Si Si Si Si Si O O O O O O Si Si O O O Si Si Si Si O O O O O O Si Si O O O O O Hf O O Hf Hf O O O Hf Hf O Hf O Hf O O Hf O O O O O O O O O O Hf Hf O Hf O Hf Hf Hf O O Hf O O O O O O O O Hf O O O O O O Hf O O Hf O Hf Hf O Hf O Hf Hf Hf O O O O O W O O W O O W O O O O O W O O W Rb Rb O O O O O O W", "tags": "011000001100101101111111010100100110011011101011111001101100001100000110122221121212221222111222221221211121111121112211121121211222111122212122111111111111111111111111111", "positions_angstrom": [[5.218, 5.362, 7.811], [1.112, 5.772, 11.342], [8.398, 3.757, 9.202], [4.324, 3.213, 5.922], [1.137, 1.319, 5.738], [6.629, 0.207, 5.94], [0.399, 10.289, 7.892], [4.559, 6.758, 7.252], [0.476, 4.565, 9.155], [2.596, 1.032, 12.659], [2.836, 3.386, 5.28], [2.194, 7.564, 6.468], [0.824, 8.007, 9.715], [7.838, 1.337, 8.058], [1.101, 3.102, 9.036], [9.312, 6.221, 9.928], [4.456, 1.588, 6.051], [9.132, 9.299, 9.742], [5.39, 6.881, 11.701], [8.943, 1.383, 12.021], [5.383, 5.406, 9.44], [4.408, 9.844, 9.239], [3.808, 0.36, 10.378], [6.268, 2.888, 12.773], [0.028, 6.51, 5.32], [9.07, 10.294, 12.315], [10.154, 7.907, 7.473], [0.109, 6.901, 10.716], [5.563, 3.87, 5.046], [4.366, 4.037, 7.345], [1.357, 2.093, 13.075], [4.326, 9.26, 6.1], [7.028, 4.199, 5.748], [9.443, 4.973, 8.921], [9.829, 7.812, 11.826], [3.38, 8.829, 8.464], [7.637, 2.713, 5.956], [5.468, 8.852, 9.944], [5.122, 1.768, 12.404], [1.472, 2.885, 6.017], [3.602, 5.046, 11.384], [7.293, 8.61, 11.75], [5.697, 8.476, 11.489], [0.607, 7.782, 6.15], [2.113, 4.453, 11.434], [0.201, 0.11, 6.271], [8.824, 9.008, 11.354], [6.053, 4.2, 11.792], [10.464, 1.936, 12.195], [8.284, 2.298, 16.695], [4.795, 9.587, 12.37], [1.792, 2.91, 7.608], [9.182, 0.542, 5.959], [5.144, 5.379, 11.067], [8.725, 2.152, 9.148], [9.522, 5.233, 7.369], [8.351, 1.462, 10.524], [2.082, 3.21, 10.322], [10.381, 8.952, 8.705], [7.81, 1.194, 6.456], [5.103, 0.162, 6.492], [3.623, 8.076, 7.039], [10.351, 2.064, 9.044], [7.741, 2.177, 12.78], [5.194, 0.178, 8.1], [0.514, 9.245, 5.436], [6.644, 5.122, 7.043], [0.252, 3.848, 5.544], [9.777, 5.136, 5.782], [4.056, 0.573, 12.001], [1.856, 3.634, 12.817], [8.309, 4.967, 5.06], [0.14, 4.555, 21.255], [5.407, 8.419, 23.129], [5.408, 5.7, 22.945], [1.91, 6.954, 24.526], [1.909, 5.701, 22.945], [5.345, 9.479, 19.551], [8.901, 5.932, 20.825], [5.405, 1.699, 24.518], [7.115, 1.895, 21.078], [3.655, 0.406, 24.883], [7.165, 9.828, 21.274], [7.156, 9.537, 23.415], [0.157, 4.292, 23.432], [1.904, 3.174, 23.136], [3.456, 8.557, 19.337], [7.154, 2.846, 24.952], [8.904, 1.699, 24.521], [8.907, 3.177, 23.14], [0.262, 1.866, 21.035], [3.517, 3.35, 19.464], [7.275, 4.542, 21.249], [7.156, 8.101, 24.948], [1.9, 0.451, 22.931], [8.911, 5.705, 22.951], [8.904, 0.452, 22.932], [1.909, 8.421, 23.128], [8.948, 4.556, 19.286], [0.154, 2.846, 24.954], [5.405, 0.448, 22.931], [5.425, 4.028, 19.655], [3.657, 4.289, 23.425], [1.956, 0.698, 20.833], [0.125, 7.08, 21.141], [5.502, 5.752, 20.837], [3.658, 8.103, 24.947], [1.902, 5.969, 20.817], [7.332, 3.246, 19.46], [0.127, 3.299, 19.546], [6.281, 3.473, 14.334], [3.57, 4.572, 21.266], [5.408, 6.953, 24.527], [0.049, 8.264, 14.8], [1.747, 7.382, 19.3], [3.734, 1.846, 20.933], [7.154, 0.404, 24.888], [3.66, 5.658, 24.9], [6.788, 9.25, 17.539], [0.215, 9.829, 21.256], [9.452, 0.258, 15.492], [3.658, 9.537, 23.411], [9.007, 2.06, 19.298], [1.831, 4.568, 19.345], [7.158, 5.658, 24.905], [3.867, 7.009, 20.627], [8.908, 8.424, 23.137], [8.877, 9.808, 19.43], [8.911, 0.738, 20.835], [5.407, 3.173, 23.133], [0.165, 5.658, 24.908], [1.904, 1.699, 24.519], [0.16, 3.344, 17.22], [5.459, 0.635, 20.828], [7.274, 8.518, 19.568], [8.918, 7.306, 19.292], [0.159, 9.539, 23.413], [0.152, 0.404, 24.888], [8.91, 6.956, 24.533], [0.057, 8.519, 19.638], [7.156, 4.291, 23.43], [3.522, 9.768, 21.242], [3.655, 2.847, 24.948], [0.162, 8.102, 24.947], [5.846, 0.892, 16.042], [7.082, 7.097, 21.074], [5.015, 5.861, 17.463], [9.204, 3.318, 14.786], [6.658, 4.05, 17.331], [10.033, 2.152, 16.032], [3.865, 7.217, 17.72], [3.898, 9.839, 17.444], [5.646, 0.185, 17.586], [0.569, 0.876, 17.186], [3.885, 4.458, 17.613], [0.865, 1.97, 14.621], [10.442, 8.597, 17.492], [8.115, 5.438, 15.575], [2.518, 0.811, 17.425], [1.863, 2.017, 19.012], [2.024, 9.88, 15.974], [7.51, 3.836, 15.702], [1.124, 5.932, 16.594], [7.463, 8.16, 14.908], [2.896, 1.93, 16.218], [5.5, 6.139, 15.827], [4.122, 1.461, 18.414], [6.127, 6.504, 18.832], [6.471, 1.279, 18.84], [1.888, 9.935, 19.173], [0.244, 9.507, 15.993]]}, "structure_after_r2SCAN": {"cell_angstrom": [10.5, 10.5, 30.0], "elements": "Si O O Si O O O O O O O O O O Si O O O O Si O Si O Si O O O Si O O Si O Si Si O O O O O Si O O Si Si Si Si Si O O O O O O Si Si O O O Si Si Si Si O O O O O O Si Si O O O O O Hf O O Hf Hf O O O Hf Hf O Hf O Hf O O Hf O O O O O O O O O O Hf Hf O Hf O Hf Hf Hf O O Hf O O O O O O O O Hf O O O O O O Hf O O Hf O Hf Hf O Hf O Hf Hf Hf O O O O O W O O W O O W O O O O O W O O W Rb Rb O O O O O O W", "tags": "011000001100101101111111010100100110011011101011111001101100001100000110122221121212221222111222221221211121111121112211121121211222111122212122111111111111111111111111111", "positions_angstrom": [[5.218, 5.362, 7.811], [1.12, 5.753, 11.344], [8.411, 3.746, 9.217], [4.324, 3.213, 5.922], [1.137, 1.319, 5.738], [6.629, 0.207, 5.94], [0.399, 10.289, 7.892], [4.559, 6.758, 7.252], [0.488, 4.57, 9.144], [2.652, 0.984, 12.566], [2.836, 3.386, 5.28], [2.194, 7.564, 6.468], [0.829, 8.002, 9.708], [7.838, 1.337, 8.058], [1.104, 3.104, 9.031], [9.323, 6.214, 9.922], [4.456, 1.588, 6.051], [9.134, 9.28, 9.729], [5.399, 6.859, 11.681], [8.998, 1.345, 11.967], [5.38, 5.398, 9.43], [4.434, 9.818, 9.228], [3.853, 0.341, 10.348], [6.319, 2.862, 12.707], [0.028, 6.51, 5.32], [9.09, 10.264, 12.307], [10.154, 7.907, 7.473], [0.123, 6.888, 10.71], [5.563, 3.87, 5.046], [4.366, 4.037, 7.345], [1.418, 2.013, 12.983], [4.326, 9.26, 6.1], [7.028, 4.199, 5.748], [9.45, 4.964, 8.922], [9.835, 7.789, 11.816], [3.38, 8.829, 8.464], [7.637, 2.713, 5.956], [5.491, 8.811, 9.91], [5.168, 1.748, 12.353], [1.472, 2.885, 6.017], [3.61, 5.026, 11.379], [7.314, 8.575, 11.707], [5.719, 8.446, 11.46], [0.607, 7.782, 6.15], [2.123, 4.432, 11.432], [0.201, 0.11, 6.271], [8.839, 8.988, 11.337], [6.068, 4.183, 11.748], [10.526, 1.886, 12.102], [8.606, 2.445, 16.765], [4.837, 9.564, 12.329], [1.792, 2.91, 7.608], [9.182, 0.542, 5.959], [5.151, 5.36, 11.057], [8.741, 2.142, 9.133], [9.522, 5.233, 7.369], [8.42, 1.364, 10.465], [2.089, 3.201, 10.309], [10.381, 8.952, 8.705], [7.81, 1.194, 6.456], [5.103, 0.162, 6.492], [3.623, 8.076, 7.039], [10.359, 2.071, 8.995], [7.787, 2.178, 12.631], [5.194, 0.178, 8.1], [0.514, 9.245, 5.436], [6.644, 5.122, 7.043], [0.252, 3.848, 5.544], [9.777, 5.136, 5.782], [4.118, 0.545, 11.961], [1.871, 3.585, 12.8], [8.309, 4.967, 5.06], [0.714, 4.241, 20.962], [5.988, 8.091, 22.816], [5.989, 5.372, 22.632], [2.491, 6.626, 24.214], [2.49, 5.373, 22.632], [5.896, 9.255, 19.236], [9.455, 5.61, 20.53], [5.986, 1.371, 24.205], [7.728, 1.592, 20.735], [4.236, 0.078, 24.57], [7.748, 9.511, 20.961], [7.737, 9.209, 23.102], [0.738, 3.964, 23.12], [2.485, 2.846, 22.823], [4.02, 8.285, 19.064], [7.734, 2.518, 24.64], [9.485, 1.371, 24.208], [9.488, 2.849, 22.827], [0.861, 1.546, 20.74], [4.11, 3.072, 19.106], [7.845, 4.232, 20.929], [7.737, 7.773, 24.636], [2.481, 0.123, 22.619], [9.492, 5.377, 22.638], [9.484, 0.124, 22.619], [2.49, 8.093, 22.816], [9.534, 4.245, 18.983], [0.735, 2.518, 24.641], [5.986, 0.12, 22.618], [6.015, 3.709, 19.332], [4.238, 3.961, 23.112], [2.542, 0.38, 20.518], [0.687, 6.759, 20.838], [6.075, 5.435, 20.528], [4.239, 7.775, 24.635], [2.489, 5.667, 20.52], [7.933, 2.934, 19.052], [0.715, 3.0, 19.282], [6.424, 3.412, 14.259], [4.154, 4.247, 20.945], [5.988, 6.625, 24.215], [0.344, 8.545, 14.432], [2.316, 7.094, 19.017], [4.347, 1.5, 20.518], [7.734, 0.076, 24.575], [4.241, 5.33, 24.587], [7.321, 8.953, 17.239], [0.792, 9.507, 20.936], [9.628, 0.103, 15.759], [4.239, 9.209, 23.098], [9.623, 1.727, 18.99], [2.401, 4.277, 19.044], [7.739, 5.33, 24.592], [4.425, 6.696, 20.328], [9.489, 8.096, 22.824], [9.442, 9.489, 19.106], [9.511, 0.41, 20.522], [5.988, 2.845, 22.821], [0.746, 5.33, 24.595], [2.484, 1.371, 24.207], [0.632, 3.107, 17.007], [6.098, 0.365, 20.545], [7.812, 8.198, 19.268], [9.457, 6.988, 19.005], [0.74, 9.211, 23.1], [0.733, 0.076, 24.576], [9.491, 6.628, 24.22], [0.607, 8.178, 19.351], [7.737, 3.963, 23.117], [4.052, 9.423, 20.943], [4.236, 2.519, 24.636], [0.743, 7.774, 24.634], [6.489, 0.582, 15.693], [7.642, 6.788, 20.785], [5.557, 5.668, 17.135], [9.32, 2.874, 14.619], [7.081, 4.143, 17.093], [10.279, 1.906, 15.997], [4.407, 7.028, 17.426], [4.471, 9.628, 17.088], [6.215, -0.088, 17.247], [1.061, 0.648, 16.951], [4.402, 4.286, 17.299], [1.004, 1.726, 14.517], [10.939, 8.164, 17.171], [8.595, 5.285, 15.151], [3.068, 0.582, 17.077], [2.446, 1.734, 18.682], [2.46, 9.582, 15.835], [7.845, 3.776, 15.45], [1.856, 5.658, 16.405], [7.931, 8.032, 14.662], [3.295, 1.62, 15.759], [5.97, 5.982, 15.479], [4.684, 1.322, 17.897], [6.628, 6.32, 18.556], [7.007, 1.014, 18.51], [2.46, 9.66, 18.835], [0.639, 9.388, 15.906]]}, "run_times": ["melt and quench of 2 cells with the learned potential PET-MAD, 64 runs (171 atoms): 2,789 to 5,677 s each on 4 vCPUs (AMD EPYC, Intel Xeon).", "r²SCAN relaxation, 128 runs (171 atoms): 146 to 1,477 s each on 16 vCPUs (AMD EPYC, Intel Xeon).", "HSE06 single point, 4 runs (171 atoms): 483 to 1,180 s each on 16 vCPUs (AMD EPYC, Intel Xeon)."]}